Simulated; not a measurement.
{"property": "XPS core-level shifts at a defect", "host": "bixbyite Y₂O₃", "formula": "Y2O3", "space_group": "Ia-3", "defect": "Ca on a site of Y next to Ge on a site of Y", "symbol": "Ca_Y–Ge_Y(0)", "charge": 0, "series": ["Core-level shifts of Ge in bixbyite Y₂O₃", "Core-level shifts of Ca in bixbyite Y₂O₃", "Core-level shifts of the host's atoms around a guest on a site of Y next to Ge on a site of Y in bixbyite Y₂O₃"], "method": "Every value is calculated by DFT, and not measured, in the plane-wave PAW program VASP 6.6.1. The cell has 160 sites, on a lattice from r²SCAN in our DFT code, with one mean-value k-point, a cutoff of 410 eV, a finer grid for the density than usual and the PAW files Ca_sv, Ge_d_GW, O and Y_sv. The start is the lowest state of this charge in an earlier search of many sites, shapes and spins, in r²SCAN and HSE06. Its relaxation is in the meta-GGA r²SCAN, as a closed shell. That state's bonds, charges and core levels are used to choose at most three atoms, within 5.5 Å of the defect. On that structure, r²SCAN, the screened hybrid HSE06 and the GGA PBEsol give each one's binding energy as the difference of two total energies (ΔSCF), without and with a whole core hole. Its electron leaves the cell, the valence electrons relax, and the atoms and the other core electrons are held. The hole has no spin, and there is no spin–orbit coupling. Such an energy holds a constant of the PAW file, so only its shift is given, from a reference in the same supercell. Our own code aligns each cell with the perfect one by its far atoms' core levels, and takes out the potential of a charged defect's images, as Kumagai and Oba's point charges (Phys. Rev. B 89, 195205) in the crystal's calculated static permittivity. Bader charges are from critic2, with the smooth valence density summed in the whole density's basins, so they can differ from all-electron ones. The warm-ups start from neutral atoms' density, which in a charged cell draws a harmless warning from VASP's mixer (BRMIX).", "definitions": "A positive shift is to a higher binding energy. It's that between two peaks of one sample, with one Fermi level, in the limit of few defects. A defect that moves the Fermi level also moves all the peaks together, which isn't counted. A charged defect's own potential is counted, with no screening by free carriers or by a nearby defect of the other sign. The initial-state part is from the Kohn–Sham core level in the ground state, and the screening part is the rest, which is negative where the electrons screen the hole better than at the reference. The final state is the one that an SCF with a closed shell reached, and there are no satellites, widths or intensities. Few atoms lie beside a dilute defect, so a shift doesn't show that its peak could be seen. A small v is a vacancy.", "lab_check": "This method missed its lab check, whose mark was a mean miss of 25%. On 36 shifts of a host's atom with one or two known bonds changed, r²SCAN's mean miss was 0.63 eV, or 56% of the measured shifts' mean size (59% in HSE06 and 52% in PBEsol). Of the 34 that were measured at 0.3 eV or more, it gave 33 the right sign and 1 almost no shift, but it gave the smaller shift of Si–H in silicon the wrong sign. All are lines of O, C, Si, Ge or As, so no metal's line was checked, and none was measured at a lone defect in a bulk crystal. They are of the same bond at a surface, at an interface or in a film, where its strain, screening and charge differ. Our shift was too large in 13 of the 14 where our defect was charged (mostly O–H), and too small in 15 of the 22 where it was neutral. On 6 shifts between two forms of a guest, mostly in heavily doped or implanted samples, r²SCAN's mean miss was 2.55 eV (89%), with every sign right. Most of that miss is from two shifts in SiO₂ between forms of opposite charge, which it made about 2.5 times too large.", "known_error": "In our tests in r²SCAN, a cell about twice as large moved 35 shifts at 16 charged defects by a mean 0.02 eV (1.5% of their mean size) and at most 0.08, and 12 shifts at 6 neutral ones by a mean 0.04 eV (6%) and at most 0.15, at a deep defect in silicon. A cutoff of 600 eV with harder PAW files for the light elements moved 20 shifts by a mean 0.01 eV (0.7%). Like atoms' core levels in the perfect cells differ by up to 0.04 eV, and mostly by under 0.01, so a shift of under 0.1 eV means little. Searching 61 defects again, with three times the random moves, found a lower state at 7 of their 183 stable charges (4%).", "lines": [{"line": "Ge 2p", "atom": "Ge1", "which": "the defect's own Ge", "neighbours_in_r²SCAN": "4 O at 1.80 to 1.82 Å", "Bader_charge_in_r²SCAN_e": 2.38, "against": "the line of Ge_Y(+1) in the same crystal", "shift_eV": {"r²SCAN": -0.28, "HSE06": -0.3, "PBEsol": -0.27}, "agreement_between_methods": "The three methods agree on the sign. They span 0.03 eV, or 11% of their mean size.", "parts_in_r²SCAN_eV": {"initial_state": -0.3, "screening": 0.02}, "alignment_and_images_included_in_r²SCAN_eV": -0.24, "reference_sites_in_r²SCAN": [{"neighbours": "4 O at 1.82 Å", "Bader_charge_e": 2.39}]}, {"line": "Ca 2p", "atom": "Ca2", "which": "the defect's own Ca", "neighbours_in_r²SCAN": "6 O at 2.27 to 2.62 Å", "Bader_charge_in_r²SCAN_e": 1.57, "against": "the line of Ca_Y(-1) in the same crystal", "shift_eV": {"r²SCAN": 0.47, "HSE06": 0.5, "PBEsol": 0.45}, "agreement_between_methods": "The three methods agree on the sign. They span 0.05 eV, or 11% of their mean size.", "parts_in_r²SCAN_eV": {"initial_state": 0.51, "screening": -0.04}, "alignment_and_images_included_in_r²SCAN_eV": 0.21, "reference_sites_in_r²SCAN": [{"neighbours": "6 O at 2.37 Å", "Bader_charge_e": 1.57}]}, {"line": "O 1s", "atom": "O3", "which": "the O whose bonds the defect changes most, or one of several such, which is on or near a site of its own, 1.8 Å from the nearest part of the defect", "neighbours_in_r²SCAN": "1 Ge at 1.80 Å, 2 Y at 2.48 Å and 1 Ca at 2.62 Å", "Bader_charge_in_r²SCAN_e": -1.38, "against": "the line of O in the perfect crystal", "shift_eV": {"r²SCAN": 0.85, "HSE06": 0.87, "PBEsol": 0.76}, "agreement_between_methods": "The three methods agree on the sign. They span 0.11 eV, or 13% of their mean size.", "parts_in_r²SCAN_eV": {"initial_state": 0.82, "screening": 0.03}, "alignment_and_images_included_in_r²SCAN_eV": -0.03, "reference_sites_in_r²SCAN": [{"neighbours": "4 Y at 2.25 to 2.33 Å", "Bader_charge_e": -1.47}]}], "structure_in_r²SCAN": {"shape": "One Ge lies on a 6-fold site of Y, with 4 O at 1.80 to 1.82 Å. One Ca lies on a 6-fold site of Y, with 6 O at 2.27 to 2.62 Å. Those two atoms are 3.99 Å apart. The site of Y that holds Ge is of kind 2 of 2, which has 6 O at 2.25 to 2.33 Å in the perfect crystal. The site of Y that holds Ca is of kind 2 of 2, which has 6 O at 2.25 to 2.33 Å in the perfect crystal.", "largest_force_eV_per_Å": 0.03, "nearest_and_most_shifted_atoms": {"columns": "atom, x, y and z (Å from the defect's middle), Bader charge (e), and initial-state shift (eV; Ca 2p, Ge 2p, O 1s and Y 3d) from its own site in the perfect crystal, or for one of the defect's own atoms from its reference", "rows": ["Ge1 1.493 1.319 -0.057 +2.38 -0.30", "Ca2 -1.493 -1.319 0.057 +1.57 +0.51", "O3 0.433 0.153 -0.927 -1.38 +0.82", "O4 0.536 2.335 1.116 -1.41 +1.01", "O5 2.440 0.297 1.120 -1.41 +1.01", "O6 2.596 2.520 -0.877 -1.39 +1.06", "O7 0.132 -2.429 1.195 -1.46 -0.26", "O8 -2.397 0.071 1.710 -1.46 -0.31", "O9 -2.737 0.198 -1.270 -1.47 -0.22", "O10 -2.366 -2.754 -1.634 -1.47 -0.34", "O11 -2.824 -2.886 1.329 -1.46 -0.26", "O12 3.201 -0.169 -1.724 -1.43 -0.43", "O13 -0.231 2.799 -1.729 -1.43 -0.43", "Y14 -3.827 -1.353 2.656 +2.21 -0.19", "Y15 -3.808 1.289 0.368 +2.20 -0.06", "Y16 -1.186 -3.651 2.653 +2.20 -0.09", "Y17 4.460 3.939 0.065 +2.20 +0.35"]}, "references": {"Ca_Y(-1)": "One Ca lies on a 6-fold site of Y, with 6 O at 2.37 Å. The site of Y that holds Ca is of kind 1 of 2, which has 6 O at 2.28 Å in the perfect crystal.", "Ge_Y(+1)": "One Ge lies on a 6-fold site of Y, with 4 O at 1.82 Å. The site of Y that holds Ge is of kind 2 of 2, which has 6 O at 2.25 to 2.33 Å in the perfect crystal."}, "primitive_cell_Å": ["5.3045 5.3045 5.3045", "5.3045 -5.3045 -5.3045", "-5.3045 5.3045 -5.3045"], "supercell_matrix": [[-1, 1, 0], [0, -1, 1], [1, 2, 1]], "nearest_image_Å": 15}, "run_times": ["r²SCAN relaxation in VASP, with core levels and a triplet's single point, 3 runs (160 atoms): 1,123 to 2,221 s each on 16 vCPUs (AMD EPYC, Intel Xeon).", "r²SCAN relaxation of the perfect cell in VASP, with core levels (160 atoms): 748 s on 16 vCPUs (AMD EPYC).", "r²SCAN single point in VASP, and its Bader charges in critic2, 4 runs (160 atoms): 571 to 1,003 s each on 16 vCPUs (AMD EPYC).", "r²SCAN single points without a core hole and with each, in VASP, from a semilocal warm-up, 4 runs (160 atoms): 994 to 1,356 s each on 16 vCPUs (AMD EPYC, Intel Xeon).", "HSE06 single point without a core hole, in VASP, from a semilocal warm-up, 4 runs (160 atoms): 3,416 to 5,679 s each on 16 vCPUs (AMD EPYC, Intel Xeon).", "HSE06 single point with a core hole, in VASP, from a semilocal warm-up, 6 runs (160 atoms): 2,514 to 4,735 s each on 16 vCPUs (AMD EPYC, Intel Xeon).", "PBEsol single points without a core hole and with each, in VASP, from a semilocal warm-up, 4 runs (160 atoms): 345 to 974 s each on 16 vCPUs (AMD EPYC).", "PBEsol single point without a core hole, in VASP, from a semilocal warm-up (160 atoms): 372 s on 16 vCPUs (AMD EPYC)."]}